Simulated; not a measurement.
{"material": "amorphous SiO₂/largely crystalline HfO₂ with an oxide layer of 75% Ti and 25% Tc", "family": "dipole layers between amorphous silica and largely crystalline hafnia", "design": {"dopant": "Tc", "codopant": "Ti", "share": 75}, "added_cations_1e14_per_cm2": {"Tc": 1.81, "Ti": 5.44}, "method": "Learned potentials made this structure. NEP89 quenched the two films, and PET-MAD relaxed them, and then, with every mass set to 25 u, melted the middle of the stack at 5000 K, held it at 3200 K for 4.5 ps, cooled it to 1400 K in 9 ps and then to 100 K, and relaxed it. r²SCAN at 500 eV (PAW, Γ point, dipole correction) then relaxed it for up to 12 steps, towards 0.12 eV/Å. Atoms tagged 0 stayed where the potentials put them, and those tagged 2 moved as one body. The undoped stacks' and crystalline oxides' values were calculated beforehand in the DFT code, with the same PAW files. A threshold shift is the vacuum step of a blank, which is the same stack with a layer of HfO₂, less this stack's. In trials with Tc alone, no chain of bonds joined the silica to the hafnia in 8 of 11 cells. The shift of such a cell is that of two separate faces with the oxide between them, and not of a bonded gate stack.", "check_against_measurements": "This method missed its check: for six elements, differences between mean shifts were 0.32 V off, where 0.25 was allowed and predicting no change gives 0.44. That supports a large change's direction, and not its size. The other quantities are unchecked. No measured shift was compared for Tc. Measured with Ti alone, in other stacks: about +0.25 V for 1 nm of its oxide (Maeng et al., Applied Physics Letters 96, 082905, 2010).", "limits": "There is no silicon channel, gate metal or fixed charge, and the layer was put at the interface by hand. The potentials have no explicit long-range electrostatics. PET-MAD's energies favour large dipoles more than r²SCAN's do, so it probably exaggerates differences between layers. The slab's free faces can set its gap. The melt's height is fixed by an assumed volume for each oxide, which the added thickness mostly repeats.", "note": "This is one small glass. Its step scatters from glass to glass by 0.6 to 1.2 V, depending on the layer, so only the mean of many is a prediction. A state's shares are as the DFT code divides it among the atoms, and another division would give other shares.", "zero_of_the_shifts": "The blank only adds HfO₂ to HfO₂, which should shift nothing, yet its vacuum step lies 0.26 ± 0.05 V from that of the stack with no layer, for an unknown cause. So the zero of these shifts is unsure by about that much, and those from the blank were mostly more negative than the measured ones.", "threshold_shift_of_all_cells_V": {"mean": -0.349, "standard_error": 0.079, "cells": 114, "mean_from_the_stack_with_no_layer": -0.101}, "r2SCAN": {"vacuum_step_hafnia_less_silica_eV": -1.762, "slab_gap_eV": 1.803, "highest_filled_state_shares": {"O": 0.94, "Si": 0.0, "Hf": 0.05, "Ti": 0.01, "Tc": 0.0}, "lowest_empty_state_shares": {"O": 0.5, "Si": 0.0, "Hf": 0.03, "Ti": 0.0, "Tc": 0.47}, "threshold_shift_V": 0.764, "largest_force_left_eV_per_angstrom": 0.07, "dopants": {"Tc": {"effective_coordination_number": 3.86, "oxygen_bond_angstrom": 1.708, "share_of_its_oxygens_on_Si": 0.0, "share_of_its_oxygens_on_Hf": 0.5}, "Ti": {"effective_coordination_number": 4.36, "oxygen_bond_angstrom": 1.862, "share_of_its_oxygens_on_Si": 0.36, "share_of_its_oxygens_on_Hf": 0.5}}, "Si_O_Si_bridges": 43, "oxygens_on_one_Si": 10, "O_O_bonds": 0}, "structure_from_the_learned_potentials": {"cell_angstrom": [10.5, 10.5, 30.0], "elements": "O O Si Si Si Si O Si O O O Si O O O O O O O O Si Si Si Si O O O O O O O Si O O O O O O Si O Si O O O Si Si Si Si O O Si Si Si O O O Si O O O O O O Si Si Si O O O O O O Hf O O O Hf O Hf O O Hf Hf O Hf O O O O Hf O Hf Hf O O O O O O O O O O O O O O O O Hf O O Hf Hf O Hf O O O O Hf Hf Hf O Hf Hf Hf Hf O O O O O O Hf O O O O Hf Hf O O Hf O O O O O O O O Ti Ti Ti Tc O O O Ti O O O Ti O O O Tc O Ti O", "tags": "010000111110011101010010010000100010011011011011111011111011000100110000112111222221222122211122112221212111111212222112121212211211222112112121111111111111111111111111111", "positions_angstrom": [[1.488, 1.186, 7.034], [3.657, 1.382, 10.08], [5.208, 3.607, 6.378], [2.001, 6.512, 8.599], [0.108, 1.765, 7.729], [2.524, 10.424, 6.808], [0.366, 3.91, 11.138], [8.055, 1.185, 11.987], [3.654, 3.224, 11.803], [2.753, 1.482, 16.211], [6.964, 2.365, 12.176], [10.142, 4.735, 8.029], [2.964, 9.984, 8.327], [9.507, 8.872, 10.601], [4.478, 7.648, 11.85], [8.26, 0.355, 13.34], [0.076, 7.246, 5.235], [9.376, 8.29, 13.191], [6.92, 10.474, 6.247], [4.712, 9.566, 10.236], [5.449, 0.636, 6.581], [6.545, 5.991, 6.52], [4.222, 4.707, 11.661], [3.738, 6.014, 6.243], [5.057, 3.62, 7.995], [6.664, 3.865, 10.024], [7.717, 6.801, 5.764], [5.443, 2.107, 5.901], [2.614, 6.814, 5.411], [1.752, 9.341, 5.876], [2.322, 7.158, 10.0], [5.653, 4.68, 9.058], [9.348, 0.839, 7.219], [1.266, 7.563, 7.603], [6.92, 8.358, 10.788], [9.539, 5.99, 7.208], [3.376, 6.123, 7.828], [3.61, 0.84, 12.792], [9.626, 4.941, 10.912], [9.103, 8.836, 6.35], [4.41, 10.346, 13.745], [0.234, 1.822, 9.333], [10.342, 3.314, 7.248], [9.471, 1.838, 11.64], [6.93, 3.889, 11.628], [9.23, 7.217, 6.164], [3.135, 1.75, 11.565], [5.491, 8.815, 11.423], [4.481, 5.161, 10.098], [9.199, 4.659, 9.356], [0.283, 2.308, 10.886], [4.172, 0.146, 9.206], [3.404, 8.535, 15.864], [8.353, 4.616, 11.862], [10.092, 6.434, 11.277], [1.236, 8.235, 12.177], [10.162, 7.972, 11.82], [7.96, 9.428, 8.444], [1.54, 1.618, 11.584], [7.644, 0.302, 10.687], [6.523, 4.466, 5.952], [3.907, 4.44, 5.815], [3.986, 0.092, 6.061], [8.034, 9.348, 10.081], [1.427, 7.761, 5.986], [8.323, 10.082, 7.017], [5.708, 4.695, 12.336], [3.025, 5.582, 12.332], [5.176, 6.732, 6.053], [1.083, 5.178, 8.639], [6.45, 5.825, 8.171], [5.37, 0.556, 8.2], [7.766, 1.535, 20.653], [5.947, 8.095, 20.996], [7.585, 4.23, 22.943], [7.862, 0.574, 16.216], [7.605, 6.874, 20.524], [9.33, 5.527, 21.148], [7.586, 8.011, 24.322], [0.59, 6.764, 22.74], [4.085, 4.236, 22.952], [5.836, 5.347, 23.226], [4.084, 8.014, 24.328], [0.041, 4.759, 14.743], [5.836, 0.103, 23.235], [0.586, 4.235, 22.952], [9.335, 1.465, 24.715], [5.926, 10.329, 17.71], [2.334, 1.47, 24.722], [4.085, 2.766, 24.346], [5.836, 1.467, 24.712], [0.453, 1.418, 20.582], [0.449, 7.02, 20.683], [3.799, 0.914, 18.93], [2.336, 9.162, 24.759], [2.335, 3.915, 24.765], [9.384, 2.821, 21.034], [0.486, 5.653, 19.212], [9.332, 3.91, 24.764], [0.588, 9.489, 22.942], [4.078, 1.517, 22.759], [0.857, 0.338, 18.662], [2.334, 6.72, 24.706], [2.319, 0.516, 21.015], [7.584, 1.512, 22.757], [5.839, 5.371, 17.26], [7.524, 4.063, 15.187], [5.576, 5.586, 20.92], [7.5, 8.777, 15.165], [1.114, 0.463, 16.629], [9.285, 7.979, 20.478], [4.073, 6.765, 22.742], [3.833, 5.44, 16.624], [0.587, 8.012, 24.327], [5.838, 9.158, 24.754], [2.336, 0.108, 23.24], [7.586, 9.485, 22.936], [2.352, 5.695, 21.079], [3.784, 3.717, 17.921], [4.084, 9.489, 22.942], [4.094, 7.156, 20.598], [0.585, 2.765, 24.347], [4.31, 1.658, 20.653], [9.337, 6.715, 24.694], [2.653, 9.817, 19.138], [9.335, 5.346, 23.226], [2.335, 5.352, 23.231], [5.557, 4.395, 19.258], [5.857, 0.329, 21.101], [5.838, 3.912, 24.765], [9.493, 4.526, 17.325], [3.853, 5.959, 18.858], [5.834, 6.718, 24.693], [0.587, 1.517, 22.76], [7.585, 2.763, 24.343], [0.216, 2.357, 16.199], [9.423, 0.293, 21.136], [9.334, 9.156, 24.752], [7.123, 7.918, 18.824], [9.402, 4.187, 19.549], [9.337, 0.102, 23.235], [4.966, 8.483, 16.233], [7.584, 6.759, 22.738], [2.285, 4.532, 19.36], [4.34, 8.72, 19.248], [3.676, 3.515, 20.384], [10.439, 10.033, 15.402], [2.097, 8.209, 20.334], [1.751, 4.74, 16.996], [5.944, 2.485, 17.318], [0.862, 3.08, 19.436], [8.41, 2.457, 18.766], [6.215, 9.293, 19.414], [6.262, 9.824, 15.989], [8.925, 9.573, 14.425], [0.262, 4.098, 16.252], [3.317, 9.294, 14.403], [5.578, 9.694, 12.796], [8.283, 6.509, 16.097], [4.25, 2.465, 16.538], [2.913, 6.997, 15.817], [7.539, 5.093, 19.347], [7.634, 0.115, 19.271], [2.718, 7.254, 11.728], [5.941, 6.254, 14.666], [2.46, 9.352, 17.01], [5.184, 0.544, 15.001], [6.964, 5.532, 15.791], [4.147, 3.902, 15.431], [7.31, 1.275, 17.715], [6.089, 2.726, 20.228]]}, "structure_after_r2SCAN": {"cell_angstrom": [10.5, 10.5, 30.0], "elements": "O O Si Si Si Si O Si O O O Si O O O O O O O O Si Si Si Si O O O O O O O Si O O O O O O Si O Si O O O Si Si Si Si O O Si Si Si O O O Si O O O O O O Si Si Si O O O O O O Hf O O O Hf O Hf O O Hf Hf O Hf O O O O Hf O Hf Hf O O O O O O O O O O O O O O O O Hf O O Hf Hf O Hf O O O O Hf Hf Hf O Hf Hf Hf Hf O O O O O O Hf O O O O Hf Hf O O Hf O O O O O O O O Ti Ti Ti Tc O O O Ti O O O Ti O O O Tc O Ti O", "tags": "010000111110011101010010010000100010011011011011111011111011000100110000112111222221222122211122112221212111111212222112121212211211222112112121111111111111111111111111111", "positions_angstrom": [[1.488, 1.186, 7.034], [3.659, 1.396, 10.061], [5.208, 3.607, 6.378], [2.001, 6.512, 8.599], [0.108, 1.765, 7.729], [2.524, 10.424, 6.808], [0.376, 3.889, 11.127], [8.088, 1.148, 11.973], [3.629, 3.233, 11.805], [2.986, 1.352, 16.04], [6.994, 2.328, 12.162], [10.142, 4.735, 8.029], [2.964, 9.984, 8.327], [9.554, 8.86, 10.553], [4.549, 7.608, 11.811], [8.293, 0.251, 13.282], [0.076, 7.246, 5.235], [9.438, 8.237, 13.132], [6.92, 10.474, 6.247], [4.725, 9.578, 10.247], [5.449, 0.636, 6.581], [6.545, 5.991, 6.52], [4.238, 4.698, 11.66], [3.738, 6.014, 6.243], [5.057, 3.62, 7.995], [6.67, 3.848, 10.011], [7.717, 6.801, 5.764], [5.443, 2.107, 5.901], [2.614, 6.814, 5.411], [1.752, 9.341, 5.876], [2.35, 7.132, 10.007], [5.653, 4.68, 9.058], [9.348, 0.839, 7.219], [1.266, 7.563, 7.603], [6.963, 8.335, 10.746], [9.539, 5.99, 7.208], [3.376, 6.123, 7.828], [3.67, 0.83, 12.746], [9.638, 4.92, 10.896], [9.103, 8.836, 6.35], [4.48, 10.325, 13.665], [0.237, 1.803, 9.335], [10.342, 3.314, 7.248], [9.502, 1.817, 11.662], [6.95, 3.852, 11.609], [9.23, 7.217, 6.164], [3.146, 1.755, 11.544], [5.539, 8.786, 11.378], [4.485, 5.155, 10.103], [9.196, 4.646, 9.35], [0.298, 2.288, 10.883], [4.172, 0.146, 9.206], [3.584, 8.325, 15.648], [8.366, 4.6, 11.852], [10.131, 6.412, 11.235], [1.279, 8.255, 12.119], [10.216, 7.952, 11.756], [7.96, 9.428, 8.444], [1.555, 1.6, 11.593], [7.681, 0.29, 10.66], [6.523, 4.466, 5.952], [3.907, 4.44, 5.815], [3.986, 0.092, 6.061], [8.073, 9.337, 10.061], [1.427, 7.761, 5.986], [8.323, 10.082, 7.017], [5.726, 4.646, 12.324], [3.068, 5.592, 12.358], [5.176, 6.732, 6.053], [1.083, 5.178, 8.639], [6.45, 5.825, 8.171], [5.37, 0.556, 8.2], [8.144, 1.192, 20.382], [6.323, 7.773, 20.73], [7.956, 3.88, 22.659], [8.062, 0.469, 15.913], [7.954, 6.519, 20.228], [9.709, 5.182, 20.86], [7.957, 7.661, 24.038], [0.961, 6.414, 22.457], [4.456, 3.885, 22.669], [6.207, 4.996, 22.942], [4.455, 7.664, 24.044], [0.227, 4.478, 14.399], [6.207, -0.248, 22.951], [0.956, 3.884, 22.668], [9.706, 1.115, 24.431], [6.214, 10.102, 17.484], [2.705, 1.12, 24.438], [4.456, 2.416, 24.062], [6.207, 1.117, 24.428], [0.818, 1.114, 20.325], [0.805, 6.681, 20.399], [4.138, 0.592, 18.691], [2.707, 8.812, 24.475], [2.706, 3.564, 24.481], [9.74, 2.498, 20.748], [0.855, 5.335, 18.902], [9.703, 3.56, 24.48], [0.959, 9.138, 22.658], [4.449, 1.166, 22.475], [1.183, 0.068, 18.47], [2.705, 6.369, 24.422], [2.691, 0.185, 20.764], [7.955, 1.162, 22.473], [6.194, 5.131, 16.999], [7.686, 3.86, 14.832], [5.949, 5.263, 20.59], [7.747, 8.581, 15.166], [1.395, 0.255, 16.469], [9.64, 7.628, 20.204], [4.444, 6.414, 22.458], [4.192, 5.224, 16.326], [0.958, 7.662, 24.043], [6.208, 8.808, 24.47], [2.706, -0.242, 22.956], [7.956, 9.135, 22.652], [2.723, 5.333, 20.791], [4.067, 3.511, 17.566], [4.455, 9.139, 22.658], [4.46, 6.812, 20.31], [0.956, 2.415, 24.063], [4.69, 1.345, 20.386], [9.708, 6.365, 24.41], [2.99, 9.501, 18.929], [9.706, 4.996, 22.942], [2.706, 5.002, 22.947], [5.915, 4.002, 18.917], [6.229, -0.012, 20.815], [6.21, 3.562, 24.481], [9.786, 4.292, 17.014], [4.153, 5.708, 18.534], [6.205, 6.368, 24.409], [0.958, 1.167, 22.476], [7.956, 2.413, 24.059], [0.482, 2.127, 15.893], [9.796, -0.035, 20.852], [9.705, 8.805, 24.468], [7.459, 7.597, 18.549], [9.778, 3.868, 19.261], [9.708, -0.248, 22.951], [5.156, 8.326, 15.955], [7.955, 6.408, 22.454], [2.652, 4.225, 19.057], [4.692, 8.423, 19.005], [4.108, 3.203, 20.016], [10.654, 9.872, 15.283], [2.458, 7.873, 20.097], [2.026, 4.471, 16.577], [6.228, 2.342, 17.227], [1.238, 2.773, 19.173], [8.8, 2.136, 18.476], [6.571, 8.973, 19.183], [6.443, 9.654, 15.77], [9.072, 9.519, 14.378], [0.521, 3.86, 15.913], [3.411, 9.215, 14.267], [5.664, 9.662, 12.76], [8.638, 6.249, 15.676], [4.576, 2.209, 16.194], [3.153, 6.775, 15.589], [7.912, 4.746, 19.051], [7.987, -0.193, 18.963], [2.765, 7.255, 11.729], [6.092, 6.118, 14.517], [2.695, 9.114, 16.824], [5.28, 0.519, 14.922], [7.249, 5.344, 15.491], [4.502, 3.663, 15.13], [7.588, 1.063, 17.482], [6.483, 2.388, 19.979]]}, "run_times": ["melt and quench of 2 cells with the learned potential PET-MAD, 64 runs (171 atoms): 2,274 to 5,690 s each on 4 vCPUs (AMD EPYC, Intel Xeon).", "r²SCAN relaxation, 128 runs (171 atoms): 137 to 883 s each on 16 vCPUs (AMD EPYC, Intel Xeon).", "HSE06 single point, 3 runs (171 atoms): 1,009 to 1,162 s each on 16 vCPUs (AMD EPYC)."]}